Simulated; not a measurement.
{"formula": "Co4Al11", "space_group": "P-1", "property": "orbital make-up of the electronic states", "method": {"name": "r²SCAN, with Löwdin's projections of the states", "program": "our DFT code", "known_error": "In our tests on 61 crystals, our DFT code and VASP agreed within 0.05 eV on a centre and 1 point on a share nine times in ten, but another choice of orbitals often changes a share by 10 to 60% of itself, and typically moves a centre by 0.1 eV, or by 0.3 for an early metal's d and 0.7 for a metal's p."}, "notes": ["Our DFT code projects the states on free atoms' orbitals, made orthogonal by Löwdin's method, and our own script averages over energy, so counts and shares are approximate.", "A shell's centre is the mean energy of the middle 80% of its filled states, over all its element's atoms, and its marks are the means around their 10% and 90% points. Its count includes its share of the bonds, so a formally empty shell has one too.", "Energies are from the Fermi level, and states are counted down to −12 eV, or −17 for Al 3p. A shell may have gaps between its marks, so its centre is a mean and needn't be a level. Weight in a distant band can pull a mark far out, and the centre too.", "Densities of states are of both spins, and are converged to about 5%, except beside narrow peaks and in dips. Those at the Fermi level are averaged over about 0.1 eV, so beside a steep edge they take in its tail.", "The rest of the states lies in shells that aren't named, such as most elements' outer s, or in no orbital, as between the atoms. Most metals' empty p shells aren't projected on, so their neighbours' counts and shares take in part of that weight.", "The remaining notes are on the crystal's structure and ground state.", "r²SCAN puts the magnetic metals Cr, Fe and Co too low in energy beside many of their compounds, so one that has been made can seem unstable, most of all where that element is among its competing phases."], "values": {"filled_shells": {"Co 3d": {"electrons_per_atom": 8.1, "centre_eV": -2.03, "lower_mark_eV": -3.6, "upper_mark_eV": -0.8}, "Al 3p": {"electrons_per_atom": 2.2, "centre_eV": -4.54, "lower_mark_eV": -8.9, "upper_mark_eV": -1.3}}, "states_at_the_fermi_level_per_eV_per_atom": 0.34, "mean_states_per_eV_per_atom_in_ranges_from_the_fermi_level": {"−1.5 to 0 eV": 0.56, "−0.3 to 0 eV": 0.38, "0 to 0.3 eV": 0.38, "0 to 1.5 eV": 0.34}, "shares_at_the_fermi_level_percent": {"Co 3d": 50, "Al 3p": 36, "the rest": 14}, "states_at_the_fermi_level_per_eV_per_atom_of_its_element": {"Co 3d": 0.65, "Al 3p": 0.17}}, "structure": {"cell": {"a": 4.802, "b": 4.878, "c": 9.13, "alpha": 89.17, "beta": 74.49, "gamma": 78.88}, "sites": [["Co", "2i", 0.2429, 0.6864, 0.1384], ["Co", "2i", 0.4564, 0.3793, 0.3726], ["Al", "1a", 0, 0, 0], ["Al", "2i", 0.0706, 0.4916, 0.6222], ["Al", "2i", 0.1448, 0.9769, 0.7144], ["Al", "2i", 0.2408, 0.4537, 0.8759], ["Al", "2i", 0.3265, 0.887, 0.4107], ["Al", "2i", 0.4005, 0.1699, 0.1347]], "relaxed_in": "r²SCAN", "starting_structure": "a guess, made by putting other elements into another crystal's structure, and relaxing or resizing it with learned potentials"}, "ground_state": {"method": "r²SCAN", "program": "our DFT code", "energy_above_hull_meV_per_atom": 75, "magnetic_order": "none"}, "notes_on_the_results": {"notes": ["Within 1.5 eV of the Fermi level the density of states, per eV and atom and averaged over about 0.1 eV, is highest (0.83) at −1.30 eV. Within 1.5 eV of the Fermi level it is lowest (0.30) at +0.50 eV."]}, "run_times": {"this_property": ["Our DFT code, r²SCAN single point with density of states (15 atoms, 256 k-points, 1,680-point k-mesh for the density of states): 67 s on 16 vCPUs (AMD EPYC)."]}}